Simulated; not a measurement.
{"step": "OH* → H* + O*", "face": "CoSi(100)", "about": "Part of a network of reactions for the thermal atomic layer deposition of CoSi on itself. The slab was cut from the crystal at rev-vdW-DF2's lattice (a = 4.419 Å), and is 7.5 Å thick, with its lowest 50% of atoms held and Co and Si outermost. In rev-vdW-DF2 it had the lowest surface energy, by only 1 to 3%, of 29 endings of 6 low-index faces that aren't polar, each in its smallest cell, at chemical potentials midway between those of the film's equilibria with its two neighbouring solids. In rev-vdW-DF2's tests of this slab with Cl, CO and an adatom, a finer k-mesh than the energies' moved an energy of adsorption by up to 0.008 eV (0.5%), a wider cell (where the site was the same) by 0.005 eV (0.3%), and more held layers by 0.01 eV (0.7%), where the percentages are of those energies' mean size. The clean slab has no moment in rev-vdW-DF2, but r²SCAN+rVV10 has a magnetic state that is 20 meV an atom lower, which isn't used.", "method": "Plane-wave PAW DFT in our DFT code. rev-vdW-DF2 made the structures and vibrations, from starts that learned potentials proposed, and r²SCAN+rVV10, optB88-vdW and RPBE are single points on those structures. optB88-vdW is close kin to rev-vdW-DF2, so their agreement shows little, and RPBE has no dispersion, so it binds large fragments too weakly. A star marks what is adsorbed. Each fragment is alone in its cell on a clean face, where a film that grows is crowded and rough. Energies are electronic, with no zero-point energy unless they say so. The slab is Co48Si48, with its lowest 48 atoms held, in a cell of 1.17 nm² by 22.5 Å, with a dipole correction. Its k-mesh is 2×2 shifted for structures and 3×3 for energies, which are extrapolated from a Gaussian smearing of 0.2 eV. Each energy had a search for lower electronic states. rev-vdW-DF2's also tested for a magnet, and the other methods have spin only where it found one. Wavenumbers are with the slab held still, so by the reduced mass the stretch of a bond to one of its atoms is too low, by up to about half where that atom is much the lighter. Reactants and products are each at their lowest found, and apart, from runs that aren't among those timed here. Atoms count as bonded within 1.22 times the sum of their covalent radii plus 0.1 Å, and hollows of different stacking aren't told apart.", "search": "The learned potential PET-MAD began 18 scans and 40 guesses with the bonds half made, and refined the lowest, which it also tried at 24 other places. Another learned potential climbed from 32 copies of the lowest tops. DFT tried 3 of the lowest paths, and a lower one may exist. Moves between sites and conformers are taken to be faster than the step. One calculator jumped between all these structures, which is the likely cause of any warning on its trajectory's energy.", "known_errors": ["Against 15 barriers of small molecules on Ru, Rh, Ir and NiAl, derived from measurements (three are those of functionals that match molecular beams, one of them RPBE), the mean absolute error was 0.41 eV (46% of the mean size) in rev-vdW-DF2, 0.50 (55%) in r²SCAN+rVV10, 0.35 (39%) in optB88-vdW and 0.16 (18%) in RPBE. On average rev-vdW-DF2 put the 7 from the gas 0.56 eV (77%) too low, the 5 splittings on the surface 0.29 eV (31%) too low and the 3 recombinations 0.28 eV (22%) too high. In rev-vdW-DF2, 29 differences between them of over 0.2 eV (0.87 on average) were 58% off, and 86% had the right sign. So rev-vdW-DF2 missed our pass mark (0.2 eV and 25%, with differences under 50% off and 85% right in sign). RPBE met it. Trends between faces are barely tested. No measured case had a halogen, a precursor or a large ligand, or was on Mo or a silicide.", "A random 162 steps were searched again on PET-MAD alone, about three times as hard and from another seed. In rev-vdW-DF2 its top was over 0.1 eV lower (about 14% of a typical barrier) in 24, and that much higher in 11. Only 10 of the lower ones were converged saddles that lead to the products, and those were at most 0.5 eV lower.", "As a test of the program alone, VASP made r²SCAN+rVV10 single points on the same structures for 1099 steps of smaller fragments without spin. Its barriers differed from our DFT code's by a mean 0.004 eV (0.6% of their mean size), and by at most 0.03."], "outcome": "The top is a saddle that was converged on DFT's forces, with a negative curvature along its mode. DFT relaxations from its two sides gave the structures before and after it. Those could stop at 0.05 eV/Å, so either may be a shelf and no true minimum.", "top_above_the_reactants_eV": {"rev-vdW-DF2": 1.15, "r²SCAN+rVV10": 1.23, "optB88-vdW": 1.2, "RPBE": 1.21, "range": "0.08 eV, 7% of their mean size (0.08 eV without RPBE)"}, "reaction_energy_eV": {"rev-vdW-DF2": 0.19, "r²SCAN+rVV10": 0.24, "optB88-vdW": 0.14, "RPBE": 0.38, "range": "0.24 eV, 101% of their mean size (0.10 eV without RPBE)", "signs": "agree"}, "rates": {"about": "By transition-state theory, at kT/h over the highest in free energy of the top and the two sides, with no tunnelling, diffusion or count of equivalent paths. Where two fragments meet, a constant is per site, and is to be multiplied by both coverages. The adsorbate's atoms vibrate harmonically on a rigid slab, with imaginary modes and those under 50 cm⁻¹ raised to that, which understates the entropy of what is loosely bound.", "°C": [200, 300, 400], "forward": {"rev-vdW-DF2_zero_point_change_to_the_top_eV": -0.19, "rev-vdW-DF2_prefactor_over_the_top_at_300_°C_per_s": "5.8e+12", "log10_rate_constant_per_s": {"rev-vdW-DF2": [2.5, 4.3, 5.6], "r²SCAN+rVV10": [1.6, 3.6, 5.0], "optB88-vdW": [2.0, 3.9, 5.3], "RPBE": [1.9, 3.8, 5.2], "range": [0.9, 0.7, 0.6], "range_without_RPBE": [0.9, 0.7, 0.6]}}, "backward": {"rev-vdW-DF2_zero_point_change_to_the_top_eV": -0.08, "rev-vdW-DF2_prefactor_over_the_top_at_300_°C_per_s": "1.4e+13", "log10_rate_constant_per_s": {"rev-vdW-DF2": [3.6, 5.4, 6.6], "r²SCAN+rVV10": [3.3, 5.1, 6.4], "optB88-vdW": [2.6, 4.5, 5.8], "RPBE": [5.0, 6.5, 7.5], "range": [2.4, 2.0, 1.7], "range_without_RPBE": [1.0, 0.9, 0.8]}}}, "in_rev-vdW-DF2": {"apart": {"OH*": "O to 1 Co and 1 Si", "H*": "H to 1 Co and 1 Si", "O*": "O to 1 Co and 2 Si"}, "along_the_path": {"before": {"eV_against_the_top_on_the_structures_mesh": -1.15, "parting_O1–H2_Å": 0.98, "bonded": "O to 1 Co and 1 Si"}, "top": {"eV_against_the_top_on_the_structures_mesh": 0.0, "parting_O1–H2_Å": 1.45, "bonded": "O to 1 Co and 1 Si; H to 1 Co"}, "after": {"eV_against_the_top_on_the_structures_mesh": -0.73, "parting_O1–H2_Å": 2.66, "bonded": "O to 1 Co and 1 Si; H to 2 Co"}}, "at_the_top": {"bonds_to_the_slab_Å": {"O1–Si(s)": [1.68], "O1–Co(s)": [2.02], "H2–Co(s)": [1.82]}, "bader_charge_e": -1.16, "bader_charges_e": {"O1": -1.27, "H2": 0.11}, "work_function_eV": {"clean": 4.79, "with_it": 4.99}, "d_band_centre_of_the_bonded_atoms_when_clean_eV": -1.2, "moment_of_the_cell_μB": 0.31, "largest_move_of_a_slab_atom_Å": 0.18, "wavenumbers_cm-1": "1289i 239 291 583 640 999", "structure_Å": "O1 0.00 0.00 1.24; H2 -0.86 -1.02 0.67; Si(s) 1.05 -0.57 0.06; Co(s) -0.16 1.63 0.05; Co(s) -0.68 -2.05 -0.81"}}, "doubts": ["Some of these results are doubtful; see the notes after them."], "notes_on_the_results": {"doubts": ["OH* has a moment, but r²SCAN+rVV10 would make the whole slab a magnet. So that method ran without spin, and its energy includes rev-vdW-DF2's change with spin, of -0.00 eV.", "The top has a moment, but r²SCAN+rVV10 would make the whole slab a magnet. So that method ran without spin, and its energy includes rev-vdW-DF2's change with spin, of -0.00 eV."]}, "run_times": ["a search for a fragment's poses with the learned potential PET-MAD (98 atoms): 200 s on 16 vCPUs (AMD EPYC).", "a search for a step's saddles with the learned potential PET-MAD (98 atoms): 656 s on 16 vCPUs (Intel Xeon).", "rev-vdW-DF2 search for a saddle and its ends in our DFT code, with the learned potential PET-MAD choosing the steps (98 atoms): 1,120 s on 16 vCPUs (AMD EPYC).", "rev-vdW-DF2 relaxation of a slab in our DFT code (96 atoms): 26 s on 16 vCPUs (AMD EPYC).", "rev-vdW-DF2 single point on a slab in our DFT code, with a search for lower electronic states, 4 runs (96 to 98 atoms): 20 to 771 s each on 16 vCPUs (AMD EPYC).", "r²SCAN+rVV10 single point on a slab in our DFT code, with a search for lower electronic states, 2 runs (96 to 98 atoms): 140 to 234 s each on 16 vCPUs (AMD EPYC).", "optB88-vdW single point on a slab in our DFT code, with a search for lower electronic states, 2 runs (96 to 98 atoms): 38 to 1,187 s each on 16 vCPUs (AMD EPYC).", "RPBE single point on a slab in our DFT code, with a search for lower electronic states, 2 runs (96 to 98 atoms): 33 to 987 s each on 16 vCPUs (AMD EPYC).", "searches for saddles and their ends with a learned potential, and not DFT (98 atoms): 5 s on one shared H100.", "rev-vdW-DF2 force constants of an adsorbate by finite differences in our DFT code (98 atoms): 228 s on 16 vCPUs (AMD EPYC)."]}